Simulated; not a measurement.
{"material": "amorphous SiO₂/largely crystalline HfO₂ with an oxide layer of 50% Al and 50% P", "family": "dipole layers between amorphous silica and largely crystalline hafnia", "design": {"dopant": "P", "codopant": "Al", "share": 50}, "added_cations_1e14_per_cm2": {"Al": 3.63, "P": 3.63}, "method": "Learned potentials made this structure. NEP89 quenched the two films, and PET-MAD relaxed them, and then, with every mass set to 25 u, melted the middle of the stack at 5000 K, held it at 3200 K for 4.5 ps, cooled it to 1400 K in 9 ps and then to 100 K, and relaxed it. r²SCAN at 500 eV (PAW, Γ point, dipole correction) then relaxed it for up to 12 steps, towards 0.12 eV/Å. Atoms tagged 0 stayed where the potentials put them, and those tagged 2 moved as one body. The undoped stacks' and crystalline oxides' values were calculated beforehand in the DFT code, with the same PAW files. A threshold shift is the vacuum step of a blank, which is the same stack with a layer of HfO₂, less this stack's. In trials with P alone, no chain of bonds joined the silica to the hafnia in 3 of 16 cells. The shift of such a cell is that of two separate faces with the oxide between them, and not of a bonded gate stack.", "check_against_measurements": "This method missed its check: for six elements, differences between mean shifts were 0.32 V off, where 0.25 was allowed and predicting no change gives 0.44. That supports a large change's direction, and not its size. The other quantities are unchecked. Measured with Al alone, in other stacks: +40 mV for each 10¹⁴/cm² (Suarez-Segovia et al., IEEE Electron Device Letters), and +0.12 V for 0.56 nm of its oxide (Zheng et al., IEEE Transactions on Electron Devices, 2022). No measured shift was compared for P.", "limits": "There is no silicon channel, gate metal or fixed charge, and the layer was put at the interface by hand. The potentials have no explicit long-range electrostatics. PET-MAD's energies favour large dipoles more than r²SCAN's do, so it probably exaggerates differences between layers. The slab's free faces can set its gap. The melt's height is fixed by an assumed volume for each oxide, which the added thickness mostly repeats.", "note": "This is one small glass. Its step scatters from glass to glass by 0.6 to 1.2 V, depending on the layer, so only the mean of many is a prediction. A state's shares are as the DFT code divides it among the atoms, and another division would give other shares.", "zero_of_the_shifts": "The blank only adds HfO₂ to HfO₂, which should shift nothing, yet its vacuum step lies 0.26 ± 0.05 V from that of the stack with no layer, for an unknown cause. So the zero of these shifts is unsure by about that much, and those from the blank were mostly more negative than the measured ones. This layer's mean shift is negative from the blank and positive from the stack with no layer, so the calculation doesn't show which way it moves a threshold.", "threshold_shift_of_all_cells_V": {"mean": -0.025, "standard_error": 0.11, "cells": 124, "mean_from_the_stack_with_no_layer": 0.246}, "r2SCAN": {"vacuum_step_hafnia_less_silica_eV": -1.62, "slab_gap_eV": 4.2, "highest_filled_state_shares": {"O": 0.95, "Si": 0.03, "Hf": 0.01, "P": 0.01, "Al": 0.0}, "lowest_empty_state_shares": {"O": 0.39, "Si": 0.0, "Hf": 0.6, "P": 0.0, "Al": 0.01}, "threshold_shift_V": -0.275, "largest_force_left_eV_per_angstrom": 0.144, "dopants": {"Al": {"effective_coordination_number": 4.39, "oxygen_bond_angstrom": 1.799, "share_of_its_oxygens_on_Si": 0.12, "share_of_its_oxygens_on_Hf": 0.76}, "P": {"effective_coordination_number": 3.96, "oxygen_bond_angstrom": 1.531, "share_of_its_oxygens_on_Si": 0.12, "share_of_its_oxygens_on_Hf": 0.69}}, "Si_O_Si_bridges": 45, "oxygens_on_one_Si": 6, "O_O_bonds": 0}, "structure_from_the_learned_potentials": {"cell_angstrom": [10.5, 10.5, 29.0], "elements": "O O O O Si Si O Si Si Si Si O O Si O O O O Si O O O Si O O O Si Si O Si Si Si Si O O O O Si O O O Si O Si O O O O Si O O O O O O Si Si O Si O O O O O Si O O O O Si O O Hf O O O O O O O O O O O O O O Hf O Hf O Hf O O Hf O O O O O Hf Hf O Hf O O O O O Hf O Hf Hf Hf O Hf O Hf O Hf O O O O O O Hf Hf Hf O Hf O O O Hf Hf Hf O O O O Hf Hf O P O P O O Al O O Al O O O O O O P O O P Al O O O Al", "tags": "111001101011111101001001001001000101011101111011100000110100111010100101112111121122211222112212121121212222222112221212121211122212112121121112111111111111111111111111", "positions_angstrom": [[0.931, 4.806, 10.938], [1.284, 5.878, 14.598], [0.193, 1.706, 14.664], [1.158, 9.436, 7.087], [10.282, 9.322, 7.893], [7.208, 4.932, 11.929], [7.126, 1.283, 14.954], [3.871, 9.848, 6.401], [0.092, 2.294, 13.202], [7.702, 5.45, 6.352], [3.813, 0.205, 9.326], [4.667, 7.118, 10.747], [0.661, 7.108, 9.852], [0.872, 7.254, 13.937], [4.209, 9.143, 15.251], [9.097, 2.153, 12.587], [6.388, 6.367, 6.153], [1.348, 9.226, 11.546], [8.786, 3.986, 8.746], [4.925, 8.612, 6.231], [10.184, 4.8, 8.778], [4.45, 1.598, 8.722], [5.206, 7.167, 6.914], [9.282, 8.842, 11.504], [5.641, 7.363, 8.479], [8.546, 9.056, 5.313], [3.467, 9.158, 13.818], [4.771, 2.083, 7.209], [7.656, 3.997, 5.618], [0.96, 5.495, 9.472], [1.164, 9.407, 5.475], [3.706, 4.853, 7.809], [9.131, 0.048, 5.716], [4.795, 4.945, 9.025], [3.899, 6.18, 6.874], [8.481, 3.132, 10.089], [9.299, 10.493, 7.346], [8.02, 2.272, 11.419], [6.758, 8.676, 11.361], [2.14, 8.241, 13.896], [9.624, 7.906, 7.432], [0.187, 8.504, 10.675], [2.738, 3.55, 15.132], [7.927, 9.677, 11.826], [4.755, 9.789, 10.272], [0.422, 7.996, 5.067], [2.625, 0.634, 10.338], [6.778, 5.643, 10.528], [5.517, 6.243, 9.682], [3.931, 3.467, 6.977], [6.352, 2.299, 7.077], [4.395, 0.877, 6.166], [0.125, 0.099, 5.009], [2.744, 9.601, 5.216], [5.998, 4.41, 15.241], [1.987, 0.223, 11.79], [9.46, 7.758, 5.797], [0.28, 6.733, 12.501], [7.792, 2.586, 6.423], [8.871, 6.288, 5.577], [6.869, 3.325, 11.964], [7.669, 0.677, 11.166], [8.812, 5.161, 12.074], [8.246, 1.367, 5.434], [5.143, 8.58, 11.273], [8.867, 2.793, 7.635], [0.997, 1.438, 12.145], [2.251, 5.004, 8.508], [7.91, 5.144, 7.958], [10.46, 5.131, 12.209], [3.472, 9.816, 7.989], [10.464, 9.534, 9.44], [0.227, 0.777, 16.437], [0.595, 9.474, 20.038], [1.558, 9.484, 23.988], [0.344, 3.904, 13.181], [5.868, 8.33, 17.793], [9.167, 0.472, 18.026], [3.222, 5.543, 20.026], [6.8, 5.986, 23.99], [1.11, 0.931, 18.488], [8.619, 3.794, 18.318], [1.872, 7.734, 22.171], [9.616, 9.489, 23.938], [9.612, 5.993, 23.945], [7.726, 9.829, 13.481], [8.427, 2.418, 20.306], [5.653, 0.736, 23.559], [4.403, 4.243, 21.978], [8.245, 5.989, 22.469], [6.004, 9.714, 19.819], [4.917, 7.923, 19.683], [4.402, 0.736, 21.973], [7.128, 4.238, 22.175], [7.434, 9.739, 18.25], [7.127, 0.737, 22.174], [3.409, 9.533, 20.414], [4.358, 5.996, 23.936], [0.748, 7.214, 18.785], [6.023, 3.723, 18.095], [5.657, 4.238, 23.562], [4.681, 0.764, 19.885], [7.127, 7.738, 22.177], [4.9, 4.385, 19.861], [1.876, 0.736, 22.171], [9.655, 0.737, 21.984], [9.614, 2.487, 23.939], [6.801, 9.488, 23.991], [1.873, 4.24, 22.165], [2.99, 9.485, 22.454], [4.36, 9.488, 23.928], [10.0, 0.698, 19.858], [6.392, 2.738, 16.277], [0.41, 0.736, 23.566], [9.654, 4.24, 21.986], [5.652, 7.737, 23.563], [4.576, 8.62, 12.765], [0.411, 4.236, 23.566], [8.897, 6.02, 20.31], [0.408, 7.734, 23.569], [0.403, 2.49, 20.32], [1.557, 5.982, 23.989], [8.496, 9.546, 20.185], [1.557, 2.489, 23.982], [8.918, 8.114, 17.936], [1.003, 4.647, 19.092], [9.77, 4.195, 19.969], [2.993, 5.987, 22.457], [8.243, 9.488, 22.467], [4.36, 2.488, 23.927], [1.832, 2.779, 18.894], [6.801, 2.487, 23.986], [6.999, 9.522, 15.931], [0.948, 9.277, 16.95], [8.245, 2.487, 22.465], [10.48, 7.384, 16.782], [2.992, 2.489, 22.453], [8.4, 3.364, 15.941], [3.652, 0.324, 18.295], [9.655, 7.734, 21.985], [2.219, 5.971, 16.953], [2.177, 9.514, 18.632], [9.709, 7.872, 19.86], [4.402, 7.736, 21.975], [5.619, 5.703, 14.533], [5.794, 2.508, 20.26], [9.398, 3.908, 16.931], [6.284, 5.646, 13.11], [10.209, 7.849, 14.895], [2.646, 5.292, 15.407], [2.245, 1.278, 16.138], [6.165, 6.938, 15.244], [2.192, 6.156, 18.68], [3.249, 2.503, 20.26], [4.604, 2.0, 15.789], [9.78, 5.37, 16.775], [6.695, 1.217, 17.99], [4.103, 5.828, 14.474], [0.105, 2.94, 17.109], [3.18, 2.462, 16.1], [3.236, 3.186, 17.496], [5.793, 6.125, 19.913], [7.79, 10.424, 14.914], [7.126, 2.604, 19.072], [9.196, 10.343, 15.431], [3.268, 7.742, 18.595], [2.98, 0.05, 13.082], [5.578, 8.411, 16.034]]}, "structure_after_r2SCAN": {"cell_angstrom": [10.5, 10.5, 29.0], "elements": "O O O O Si Si O Si Si Si Si O O Si O O O O Si O O O Si O O O Si Si O Si Si Si Si O O O O Si O O O Si O Si O O O O Si O O O O O O Si Si O Si O O O O O Si O O O O Si O O Hf O O O O O O O O O O O O O O Hf O Hf O Hf O O Hf O O O O O Hf Hf O Hf O O O O O Hf O Hf Hf Hf O Hf O Hf O Hf O O O O O O Hf Hf Hf O Hf O O O Hf Hf Hf O O O O Hf Hf O P O P O O Al O O Al O O O O O O P O O P Al O O O Al", "tags": "111001101011111101001001001001000101011101111011100000110100111010100101112111121122211222112212121121212222222112221212121211122212112121121112111111111111111111111111", "positions_angstrom": [[1.027, 4.723, 10.897], [1.543, 5.95, 14.79], [0.487, 1.678, 14.647], [1.158, 9.436, 7.087], [10.282, 9.322, 7.893], [7.381, 4.896, 11.848], [7.53, 1.23, 14.938], [3.871, 9.848, 6.401], [0.298, 2.282, 13.207], [7.702, 5.45, 6.352], [3.909, 0.172, 9.313], [4.847, 7.118, 10.803], [0.749, 7.08, 9.872], [1.182, 7.234, 13.885], [4.505, 9.075, 15.232], [9.296, 2.177, 12.59], [6.388, 6.367, 6.153], [1.484, 9.186, 11.547], [8.786, 3.986, 8.746], [4.925, 8.612, 6.231], [10.174, 4.82, 8.794], [4.45, 1.598, 8.722], [5.206, 7.167, 6.914], [9.471, 8.768, 11.534], [5.641, 7.363, 8.479], [8.546, 9.056, 5.313], [3.761, 9.112, 13.792], [4.771, 2.083, 7.209], [7.656, 3.997, 5.618], [0.984, 5.468, 9.463], [1.164, 9.407, 5.475], [3.706, 4.853, 7.809], [9.131, 0.048, 5.716], [4.794, 4.957, 9.031], [3.899, 6.18, 6.874], [8.568, 3.11, 10.089], [9.299, 10.493, 7.346], [8.193, 2.249, 11.439], [6.989, 8.668, 11.226], [2.568, 8.025, 13.712], [9.624, 7.906, 7.432], [0.328, 8.495, 10.647], [3.052, 3.484, 14.882], [8.132, 9.638, 11.797], [4.943, 9.763, 10.162], [0.422, 7.996, 5.067], [2.791, 0.562, 10.402], [6.873, 5.556, 10.448], [5.585, 6.222, 9.672], [3.931, 3.467, 6.977], [6.352, 2.299, 7.077], [4.395, 0.877, 6.166], [0.125, 0.099, 5.009], [2.744, 9.601, 5.216], [6.346, 4.41, 15.148], [2.136, 0.169, 11.835], [9.46, 7.758, 5.797], [0.526, 6.61, 12.549], [7.792, 2.586, 6.423], [8.871, 6.288, 5.577], [7.04, 3.295, 11.999], [7.895, 0.653, 11.175], [8.983, 5.143, 11.986], [8.246, 1.367, 5.434], [5.374, 8.607, 11.202], [8.867, 2.793, 7.635], [1.172, 1.418, 12.136], [2.251, 5.004, 8.508], [7.91, 5.144, 7.958], [10.613, 5.068, 12.191], [3.472, 9.816, 7.989], [10.54, 9.527, 9.434], [0.648, 0.612, 16.344], [1.247, 9.329, 19.878], [2.352, 9.37, 23.867], [0.532, 3.903, 13.22], [6.324, 8.216, 17.706], [9.642, 0.347, 17.903], [3.989, 5.665, 19.991], [7.594, 5.872, 23.87], [1.585, 0.754, 18.29], [9.116, 3.733, 18.331], [2.666, 7.62, 22.051], [10.409, 9.375, 23.818], [10.406, 5.879, 23.825], [7.953, 9.767, 13.443], [9.195, 2.238, 20.178], [6.447, 0.622, 23.439], [5.196, 4.129, 21.857], [9.038, 5.875, 22.348], [6.637, 9.447, 19.791], [5.446, 7.706, 19.59], [5.196, 0.622, 21.852], [7.922, 4.124, 22.054], [8.017, 9.486, 18.208], [7.921, 0.623, 22.054], [4.114, 9.409, 20.25], [5.152, 5.882, 23.816], [1.33, 6.974, 18.706], [6.544, 3.516, 17.982], [6.45, 4.124, 23.442], [5.516, 0.668, 19.761], [7.92, 7.624, 22.057], [5.604, 4.271, 19.794], [2.67, 0.622, 22.05], [10.449, 0.623, 21.864], [10.408, 2.373, 23.819], [7.595, 9.374, 23.87], [2.667, 4.126, 22.045], [3.784, 9.371, 22.334], [5.153, 9.374, 23.807], [10.598, 0.567, 19.724], [6.762, 2.739, 16.132], [1.204, 0.622, 23.445], [10.448, 4.126, 21.865], [6.446, 7.623, 23.443], [4.922, 8.786, 12.72], [1.204, 4.122, 23.446], [9.667, 5.833, 20.222], [1.202, 7.62, 23.449], [1.187, 2.296, 20.167], [2.351, 5.868, 23.868], [9.168, 9.438, 20.116], [2.351, 2.375, 23.862], [9.489, 7.97, 17.881], [1.882, 4.408, 19.01], [10.592, 4.023, 19.824], [3.787, 5.873, 22.337], [9.036, 9.374, 22.346], [5.154, 2.374, 23.806], [2.665, 2.409, 18.756], [7.595, 2.373, 23.866], [7.366, 9.462, 15.885], [1.547, 9.108, 16.862], [9.039, 2.373, 22.345], [11.25, 7.123, 16.632], [3.786, 2.375, 22.332], [8.759, 3.344, 15.939], [4.059, 0.607, 18.395], [10.449, 7.62, 21.864], [2.722, 5.917, 16.871], [2.775, 9.45, 18.539], [10.334, 7.707, 19.724], [5.196, 7.622, 21.854], [5.918, 5.696, 14.45], [6.584, 2.471, 20.259], [9.829, 3.797, 16.908], [6.542, 5.682, 13.025], [10.63, 7.918, 14.882], [3.002, 5.197, 15.313], [2.671, 1.235, 16.012], [6.454, 6.918, 15.167], [2.824, 6.009, 18.628], [4.06, 2.525, 20.157], [4.999, 1.972, 15.511], [10.277, 5.234, 16.761], [7.133, 0.976, 18.179], [4.404, 5.771, 14.373], [0.483, 2.79, 17.061], [3.578, 2.432, 15.858], [3.702, 3.227, 17.208], [6.524, 5.983, 19.768], [8.148, 10.349, 14.869], [7.821, 2.473, 18.988], [9.571, 10.251, 15.312], [3.804, 7.666, 18.422], [3.09, -0.024, 13.154], [5.927, 8.384, 15.989]]}, "run_times": ["melt and quench of 2 cells with the learned potential PET-MAD, 64 runs (168 atoms): 2,604 to 7,128 s each on 4 vCPUs (AMD EPYC, Intel Xeon).", "r²SCAN relaxation, 127 runs (168 atoms): 114 to 1,436 s each on 16 vCPUs (AMD EPYC, Intel Xeon).", "HSE06 single point, 4 runs (168 atoms): 409 to 771 s each on 16 vCPUs (AMD EPYC, Intel Xeon)."]}